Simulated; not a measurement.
{"formula": "LiCdBO3", "space_group": "P-6", "property": "band gap", "method": {"name": "HSE06, without phonons or spin–orbit coupling, but for the values that name the coupling", "program": "dft", "known_error": "In our tests on 31 oxides and halides of Zn, Cd, Ga, In, Ge, Sn or Sb, HSE06's gap was nearly always narrower than the measured one, by 0.55 eV on average."}, "structure": {"cell": {"a": 8.312, "c": 3.255}, "sites": [["Li", "3j", 0.3832, 0.0413, 0], ["Cd", "3k", 0.0302, 0.7027, 0.5], ["B", "1a", 0, 0, 0], ["B", "1c", "1/3", "2/3", 0], ["B", "1f", "2/3", "1/3", 0.5], ["O", "3j", 0.1915, 0.1055, 0], ["O", "3j", 0.2276, 0.4755, 0], ["O", "3k", 0.5402, 0.1446, 0.5]], "relaxed_in": "r²SCAN", "starting_structure": "a measured one from the Crystallography Open Database"}, "values": {"band_gap_eV": 3.89, "gap_type": "indirect", "valence_top_at": "A", "conduction_bottom_at": "Γ", "least_direct_gap_eV": 4.19, "least_direct_gap_at": "Γ", "band_gap_with_spin_orbit_eV": 3.88}, "ground_state": {"method": "r²SCAN", "program": "dft", "energy_above_hull_meV_per_atom": 0, "band_gap_eV": 2.74, "magnetic_order": "none"}, "notes_on_the_results": {"notes": ["The gap with spin–orbit coupling is HSE06's, less the 0.01 eV that the coupling takes from the gap in r²SCAN on this structure."]}, "run_times": {"this_property": ["HSE06 single point with band energies (18 atoms, 63 k-points, bands at 4 k-points): 35 s on 16 vCPUs (AMD EPYC).", "r²SCAN+SOC single point with band energies (18 atoms, 63 k-points, with a search for the band edges over many further k-points): 34 s on 16 vCPUs (AMD EPYC).", "Together these used 18 vCPU-minutes.", "Of these, the runs added for a study of the band edges with spin–orbit coupling (methods run: r²SCAN+SOC) used 9.1 vCPU-minutes.", "A calculation may also rest on runs that weren't added for it."]}}